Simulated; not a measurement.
{"formula": "SrCaCdAs2", "space_group": "Cmc2_1", "property": "electric field gradients and quadrupole couplings", "method": {"name": "r²SCAN+rVV10", "program": "dft", "known_error": "In our tests on 74 crystals, 83 quadrupole couplings of various elements lay typically 10% from the measured ones, and within 25% four times in five, though small ones can be far off."}, "notes": ["The gradients are for atoms at rest. Vzz is the tensor's principal value of largest size. A coupling is the size of eQVzz/h, for the isotope's tabulated quadrupole moment Q (Stone, IAEA, INDC(NDS)-0833, 2021). A site's number counts its element's sites in the structure's order.", "The remaining notes are on the crystal's structure and ground state.", "The gap in r²SCAN+rVV10 is typically 20 to 30% too narrow, by our tests."], "values": {"sites": {"Sr": {"Vzz_1e21_V_per_m2": 3.55, "asymmetry": 0.15, "isotope": "87Sr", "quadrupole_coupling_size_MHz": 26.2, "highest_NQR_line_MHz": 4.35}, "Ca": {"Vzz_1e21_V_per_m2": 1.27, "asymmetry": 0.21, "isotope": "43Ca", "quadrupole_coupling_size_MHz": 1.25, "highest_NQR_line_MHz": 0.267}, "Cd": {"Vzz_1e21_V_per_m2": 6.36, "asymmetry": 0.45}, "As1": {"Vzz_1e21_V_per_m2": -11.3, "asymmetry": 0.13, "Vzz_axis": "at 83° to its shortest bond (to Cd)", "isotope": "75As", "quadrupole_coupling_size_MHz": 84.8, "highest_NQR_line_MHz": 42.5}, "As2": {"Vzz_1e21_V_per_m2": 11.4, "asymmetry": 0.6, "Vzz_axis": "at 36° to its shortest bond (to Cd)", "isotope": "75As", "quadrupole_coupling_size_MHz": 85.4, "highest_NQR_line_MHz": 45.2}}}, "structure": {"cell": {"a": 4.375, "b": 17.137, "c": 7.018}, "sites": [["Sr", "4a", 0, 0.1983, 0], ["Ca", "4a", 0, 0.0275, 0.317], ["Cd", "4a", 0, 0.4022, 0.1484], ["As", "4a", 0, 0.1736, 0.5344], ["As", "4a", 0, 0.4402, 0.5297]], "relaxed_in": "r²SCAN+rVV10", "starting_structure": "a calculated one, made by putting other elements into a structure from the Materials Project or the Crystallography Open Database and relaxing it with the learned potential PET-OMat"}, "ground_state": {"method": "r²SCAN+rVV10", "program": "dft", "energy_above_hull_meV_per_atom": 0, "magnetic_order": "none"}, "notes_on_the_results": {"notes": ["By Löwdin's projections, As1's p orbital along the axis of Vzz holds 1.50 electrons, and the two across it 1.40 each on average; As2's p orbital along the axis of Vzz holds 1.38 electrons, and the two across it 1.47 each on average. These counts move charge from anions to cations, so they compare only between sites with like neighbours, and to about 0.03 electron. In our tests an imbalance of under 0.2 electron followed the gradient poorly."]}, "run_times": {"this_property": ["r²SCAN+rVV10 single point with electric field gradients (10 atoms, 162 k-points): 64 s on 4 vCPUs (Intel Xeon).", "r²SCAN+rVV10 single point (10 atoms, 162 k-points): 81 s on 4 vCPUs (Intel Xeon).", "Together these used 9.7 vCPU-minutes."]}}